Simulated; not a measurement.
{"formula": "C5H12MgN2O9", "space_group": "P-1", "property": "orbital make-up of the electronic states", "method": {"name": "r²SCAN+rVV10, with Löwdin's projections of the states", "program": "our DFT code", "known_error": "In our tests on 61 crystals, our DFT code and VASP agreed within 0.05 eV on a centre and 1 point on a share nine times in ten, but another choice of orbitals often changes a share by 10 to 60% of itself, and typically moves a centre by 0.1 eV, or by 0.3 for an early metal's d and 0.7 for a metal's p."}, "notes": ["Our DFT code projects the states on free atoms' orbitals, made orthogonal by Löwdin's method, and our own script averages over energy, so counts and shares are approximate.", "A shell's centre is the mean energy of the middle 80% of its filled states, over all its element's atoms, and its marks are the means around their 10% and 90% points. Its count includes its share of the bonds, so a formally empty shell has one too.", "Energies are from the valence-band top, and states are counted down to −12 eV. A shell may have gaps between its marks, so its centre is a mean and needn't be a level. Weight in a distant band can pull a mark far out, and the centre too.", "The shares of the highest filled and the lowest empty state are means over any states that are degenerate with them. Those within 0.3 eV can differ, since a flatter band nearby can outweigh that state.", "The rest of the states lies in shells that aren't named, such as most elements' outer s, or in no orbital, as between the atoms. Most metals' empty p shells aren't projected on, so their neighbours' counts and shares take in part of that weight.", "The remaining notes are on the crystal's structure and ground state.", "In a crystal of molecules, the gap in r²SCAN+rVV10 was typically 35 to 45% narrower than by G₀W₀ in our tests."], "caution": "Some of these results are doubtful; see the notes after them.", "values": {"filled_shells": {"N 2p": {"electrons_per_atom": 3.7, "centre_eV": -4.84, "lower_mark_eV": -10.1, "upper_mark_eV": -1.1}, "H 1s": {"electrons_per_atom": 0.4, "centre_eV": -7.47, "lower_mark_eV": -8.9, "upper_mark_eV": -4.6}, "C 2p": {"electrons_per_atom": 2.1, "centre_eV": -5.7, "lower_mark_eV": -9.2, "upper_mark_eV": -1.4}, "O 2p": {"electrons_per_atom": 4.9, "centre_eV": -4.07, "lower_mark_eV": -8.1, "upper_mark_eV": -1.5}}, "shares_within_0.3_eV_of_the_valence_band_top_percent": {"C 2p": 42, "O 2p": 32, "N 2p": 25, "the rest": 1}, "shares_within_0.3_eV_of_the_conduction_band_bottom_percent": {"C 2p": 58, "O 2p": 23, "N 2p": 15, "H 1s": 1, "the rest": 4}, "shares_of_the_highest_filled_state_percent": {"C 2p": 41, "O 2p": 34, "N 2p": 24, "the rest": 1}, "shares_of_the_lowest_empty_state_percent": {"C 2p": 57, "O 2p": 23, "N 2p": 14, "H 1s": 1, "the rest": 5}}, "structure": {"cell": {"a": 6.93, "b": 8.279, "c": 10.063, "alpha": 80.31, "beta": 71.08, "gamma": 66.12}, "sites": [["N", "2i", 0.2433, 0.317, 0.1408], ["N", "2i", 0.2574, 0.4123, 0.9062], ["H", "2i", 0.1413, 0.6927, 0.5153], ["H", "2i", 0.1657, 0.6929, 0.6676], ["H", "2i", 0.1888, 0.9271, 0.5486], ["H", "2i", 0.2262, 0.7369, 0.0796], ["H", "2i", 0.2349, 0.839, 0.2522], ["H", "2i", 0.2487, 0.996, 0.13], ["H", "2i", 0.2738, 0.3835, 0.8063], ["H", "2i", 0.3085, 0.024, 0.5932], ["H", "2i", 0.3263, 0.3645, 0.5388], ["H", "2i", 0.3345, 0.8622, 0.7899], ["H", "2i", 0.3369, 0.0391, 0.8285], ["H", "2i", 0.5081, 0.3619, 0.6017], ["Mg", "2i", 0.2614, 0.1395, 0.3256], ["C", "2i", 0.2361, 0.477, 0.161], ["C", "2i", 0.2405, 0.497, 0.307], ["C", "2i", 0.2346, 0.6099, 0.0597], ["C", "2i", 0.2517, 0.2835, 0.0119], ["C", "2i", 0.2517, 0.5762, 0.9217], ["O", "2i", 0.0864, 0.7626, 0.5991], ["O", "2i", 0.2322, 0.6408, 0.3374], ["O", "2i", 0.2556, 0.9513, 0.2261], ["O", "2i", 0.2558, 0.3627, 0.3901], ["O", "2i", 0.2609, 0.0131, 0.5148], ["O", "2i", 0.2538, 0.1401, 0.9852], ["O", "2i", 0.2638, 0.681, 0.8166], ["O", "2i", 0.3543, 0.3805, 0.6243], ["O", "2i", 0.3924, 0.957, 0.7521]], "relaxed_in": "r²SCAN+rVV10", "starting_structure": "a measured one from the Crystallography Open Database"}, "ground_state": {"method": "r²SCAN+rVV10", "program": "our DFT code", "energy_above_hull_meV_per_atom": 76, "magnetic_order": "none"}, "notes_on_the_results": {"notes": ["What a shell has below the lowest energy that is counted, as in the 2s bands of N, O and F, is left out, so its count can be short. That limit may run through a band here, so the marks and centres of N 2p may depend on it."]}, "run_times": {"this_property": ["Our DFT code, r²SCAN+rVV10 single point with density of states (58 atoms, 48 k-points, 432-point k-mesh for the density of states): 2.8 min on 16 vCPUs (Intel Xeon)."]}}